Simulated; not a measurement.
{"formula": "Hf2N", "space_group": "R-3m", "property": "plasma frequency and Fermi velocity", "method": {"name": "r²SCAN", "program": "The DFT code and BoltzTraP2 26.3.1", "known_error": "In our tests on 28 metals, its plasma frequencies missed the measured ones by 13% in the median and were mostly too high, most of all in the magnets Fe and FeSn, at 1.7 and 2.6 times the measured."}, "notes": ["BoltzTraP2 interpolated the bands from 595 irreducible k-points. The sums over the Fermi surface are at 300 K, without spin–orbit coupling. The plasma frequency is Drude's, unscreened. All electrons are taken to have one mean free path λ, which isn't calculated. Correlations that make electrons heavier are left out.", "These are the figures of the magnetic order that is given, and can change much with that order."], "caution": "The crystal's structure or ground state is in some doubt; see the notes after the results.", "structure": {"cell": {"a": 3.215, "c": 15.573}, "sites": [["Hf", "6c", 0, 0, 0.2532], ["N", "3a", 0, 0, 0]], "relaxed_in": "r²SCAN", "starting_structure": "a calculated one from the Alexandria database"}, "values": {"plasma_frequency_eV": 3.73, "rms_fermi_velocity_1e5_m_per_s": 4.27, "resistivity_times_mean_free_path_1e-16_ohm_m2": 17.4, "lowest_plasma_frequency_eV": 2.94, "highest_plasma_frequency_eV": 4.07, "resistivity_times_mean_free_path_along_best_axis_1e-16_ohm_m2": 15.2, "resistivity_times_mean_free_path_along_worst_axis_1e-16_ohm_m2": 24.4}, "ground_state": {"method": "r²SCAN", "program": "dft", "energy_above_hull_meV_per_atom": 99, "magnetic_order": "antiferromagnetic"}, "notes_on_the_results": {"notes": ["The plasma frequency is 4.07 eV in the ab plane and 2.94 along c, with a root mean square of 3.73. On their own k-mesh, these sums have 0.45 states per eV and atom at the Fermi level.", "The resistivity times λ is 15.2 × 10⁻¹⁶ Ω m² in the ab plane and 24.4 along c, with a harmonic mean of 17.4.", "The remaining notes are on the crystal's structure and ground state.", "Another structure of this formula, one from OQMD in space group Pnnm, lies 93 meV per atom below the crystal.", "Only some starts reach its moments, and DFT often gives such a metal moments that the real one lacks, so this one's may not be real."]}, "run_times": {"this_property": ["r²SCAN single point with band energies, 5 runs (6 atoms, 2,646 k-points, spin-polarised): from 11 s (bands at 88 k-points) to 52 s (bands at 320 k-points) on 16 vCPUs, summing to 2.3 min.", "BoltzTraP2, band interpolation and Boltzmann transport, 3 runs (6 atoms, 10 bands): from 7 s (88 irreducible k-points) to 12 s (595 irreducible k-points) on 4 vCPUs (AMD EPYC), summing to 29 s.", "Together these used 39 vCPU-minutes."]}}